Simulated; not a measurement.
{"formula": "La2Al3Ge", "space_group": "R-3m", "property": "optical response and colour of a metal", "method": {"name": "r²SCAN", "program": "dft", "known_error": "In our tests on 21 metals, its reflectance near 633 nm missed the measured one by 4 percentage points in the median, but by 19 to 28 in copper, TiN and AuAl₂, and in an earlier test by 38 in VN."}, "notes": ["The spectrum is that of independent particles, without local fields or spin–orbit coupling. The free electrons' damping isn't calculated, but taken as 0.1 eV. The transitions between bands are smeared by 0.1 eV, and their lifetimes, which would smooth peaks and dips, are left out.", "A reflectance is a flat surface's at normal incidence, and the colour is that of its mirror reflection in daylight. They and ε are means over polarisations. The film is free-standing and has that mean ε, and the sunlight is AM1.5G. The sphere is far smaller than the wavelength, and a value for a range is a mean over photon energy.", "r²SCAN misplaces the f levels of La, so the transitions from or to them are unreliable.", "The lowest plasmon is taken as the first energy at which ε₁ rises through zero with an ε₂ under 2, or under 5 if that zero is sharp. The strongest peak of energy loss can lie far higher. Over 8 eV ε₁ often grazes zero, so the plasmon can be many eV wide, and another zero could have counted. Its energy hasn't been tested against measurement."], "caution": "The crystal's structure or ground state is in some doubt; see the notes after the results.", "structure": {"cell": {"a": 5.694, "c": 14.18}, "sites": [["La", "6c", 0, 0, 0.3789], ["Al", "9d", 0.5, 0, 0.5], ["Ge", "3a", 0, 0, 0]], "relaxed_in": "r²SCAN", "starting_structure": "a calculated one from the Alexandria database"}, "values": {"unscreened_plasma_energy_of_free_electrons_eV": 3.39, "least_unscreened_plasma_energy_over_polarisations_eV": 3.16, "polarisation_of_plasmon_and_onset": "none, as they are those of the mean ε", "lowest_plasmon_eV": 13.32, "interband_onset_eV": null, "reflectance_percent": {"450 nm": 59, "550 nm": 59, "633 nm": 59, "650 nm": 60}, "permittivity_at_633_nm": {"ε1": -1.6, "ε2": 25}, "interband_ε2": {"0.5 eV": 75, "0.75 eV": 58, "1 eV": 39, "1.25 eV": 36, "1.5 eV": 37, "2 eV": 25, "3 eV": 18, "5 eV": 7.6}, "plasmonic_quality_−ε1/ε2_at_633_nm": 0.06, "colour_CIELAB": {"L*": 81, "a*": 0, "b*": -1, "C*": 1}, "sunlight_absorbed_by_an_opaque_piece_percent": 38, "daylight_through_a_10_nm_film_percent": 17, "width_of_hyperbolic_range_eV": 0.0, "absorption_of_a_small_sphere_in_water_um2_per_um3": {"400 to 700 nm": 12, "700 to 1350 nm": 3.8}, "mean_interband_ε2_from_800_to_2500_nm": 46}, "ground_state": {"method": "r²SCAN", "program": "dft", "energy_above_hull_meV_per_atom": 109, "magnetic_order": "none"}, "notes_on_the_results": {"notes": ["The free electrons' plasma energy is 3.39 eV (3.5 across c and 3.2 along c). The mean ε₁ first rises through zero at 1.03 eV, but with an ε₂ of 39 that is too damped to count as a plasmon. The lowest zero that is sharp, or has little loss, is the plasmon at 13.32 eV.", "The mean ε₂ of the transitions between bands is already over 1 at 0.3 eV, the lowest energy that is looked at, so no onset is given. A clear window, in which it stays under 1 just above the plasmon, is looked for only where the plasmon lies under 5 eV.", "At 633 nm, by axis, ε is −2.8 + 24i across c and 0.73 + 27i along c.", "The absorption of a small sphere of it in water has no strong, clear peak between 0.5 and 5 eV, but rises to 63 μm² per μm³ by 5 eV. The sphere's plasmon needs ε₁ near −3.5 and a small ε₂.", "From 0.95 eV to 1.63 eV, ε₁ is negative for one polarisation and positive for another, and that is the widest of several such stretches. But to count as hyperbolic it has to be larger in size than ε₂ in both, and no such range is 0.05 eV wide. Within that stretch it comes nearest at 1.32 eV, where ε is 13 + 35i across c and −7.7 + 39i along c.", "The remaining notes are on the crystal's structure and ground state.", "Another structure of this formula, one built by analogy with a form of Pr₂Al₃Ge, in space group Pmm2, lies 107 meV per atom below the crystal."]}, "run_times": {"this_property": ["r²SCAN single point with independent-particle optics (6 atoms, 448 k-points, 86 bands, k·p interpolation between the k-points): 52 s on 4 vCPUs (Intel Xeon)."]}}